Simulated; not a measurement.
{"formula": "Sr3SbBO3", "space_group": "P6_3/mmc", "property": "point defect", "of": {"defect": "Li on Sr's site", "site": ["Sr", "4f", "1/3", "2/3", 0.6112]}, "method": {"name": "r²SCAN supercell at one k-point, searched from several starting structures in PBEsol, corrected for its size, and set against HSE06's band edges", "program": "VASP 6.6.1, with our DFT code for the band edges and the permittivity, and pydefect 0.10.1 for the correction", "known_error": "Twenty-four acceptors' levels were 0.26 eV from measured ones on average, and mostly too deep, and localised holes were up to 0.8 eV too deep; formation energies were 0.5 eV off for Schottky and Frenkel pairs, nearly all in halides, and a like calculation of neutral oxygen vacancies was 0.8 eV off."}, "notes": ["Charges from +1 to −1 were calculated, in a supercell of 64 atoms whose images lie 10.7 Å apart. There, at one mean-value k-point, away from Γ, VASP relaxed nine defect structures with PBEsol, and then, with r²SCAN, the best at each charge that the defect held. A relaxation stops, often at its first step in the second functional, once it is predicted to gain under 4 meV more in the first or 8 meV in the second, and that gain is counted. One that runs out of steps may have up to 50 meV left. The size correction (after Kumagai and Oba) uses a static permittivity of 10.4 to 11.3 by axis. Of two sites it is on the one that is lowest at a charge of −1, by 0.09 eV in PBEsol. Its other charges were started only there, and on another site its levels may differ.", "The remaining notes are on the crystal's structure and ground state.", "The gap in r²SCAN is typically 20 to 30% too narrow, by our tests.", "With spin–orbit coupling a gap in r²SCAN is usually too narrow, so it needn't be nearer the real one than the gap without."], "caution": "Some of these results are doubtful; see the notes after them.", "values": {"host_band_gap_eV": 2.93, "stable_charges": [0, -1], "further_charges_may_be_stable": true, "transition_levels": [{"charges": "0/-1", "above_valence_band_eV": 1.03, "below_conduction_band_eV": 1.9, "kind": "hole localised at the defect"}], "formation_energy_with_fermi_level_at_valence_band_top_eV": {"0": 0.94, "-1": 1.97}, "formation_energy_with_fermi_level_in_mid_gap_eV": 0.51, "growth_for_these_energies": {"favours_the_defect": "most", "chemical_potentials_from_elements_at_0_K_eV": {"Li": -1.06, "Sr": -2.27}, "in_equilibrium_with": ["solid Sr₂Sb₃ from the Materials Project", "solid Li₄Sr₃Sb₄ from the Materials Project", "solid LiSrBO₃ from the Materials Project"]}, "unpaired_electrons": {"0": 1, "-1": 0}, "capture_of_a_carrier": {"charge_before": 0, "captures": "electron", "zero_phonon_line_eV": 1.9, "relaxation_energy_eV": 0.42, "mean_phonon_energy_meV": 36, "huang_rhys_factor": 11.8, "classical_barrier_to_nonradiative_capture_eV": 1.28, "emission_peak_if_radiative_eV": 1.48, "emission_width_at_300_K_eV": 0.38}}, "structure": {"cell": {"a": 5.344, "c": 13.673}, "sites": [["Sr", "2b", 0, 0, 0.25], ["Sr", "4f", "1/3", "2/3", 0.6112], ["Sb", "2a", 0, 0, 0], ["B", "2c", "1/3", "2/3", 0.25], ["O", "6h", 0.4829, 0.9658, 0.25]], "relaxed_in": "r²SCAN", "starting_structure": "a calculated one, made by putting other elements into a structure from the Materials Project or the Crystallography Open Database and relaxing it with the learned potential PET-OMat"}, "ground_state": {"method": "r²SCAN", "program": "our DFT code", "energy_above_hull_meV_per_atom": 0, "magnetic_order": "none"}, "notes_on_the_results": {"notes": ["Aligned by the mean electrostatic potential, HSE06's valence-band top lies 0.24 eV below r²SCAN's, and its conduction-band bottom 0.12 eV above r²SCAN's, whose gap is 2.57 eV with the supercell's settings. These values leave out spin–orbit coupling, which narrows the ground state's gap by 0.15 eV. Unless it is said below, a deep level stays put while those edges move, so its depth changes by that edge's shift.", "At the level (0/−1) the hole is localised on a single Sb (one with 7 Sr neighbours). Its energy is taken from the orbital that it empties, in the distorted cell with that orbital filled, since r²SCAN would spread it out, and moves with the valence-band top from r²SCAN to HSE06. It isn't known whether the defect can turn positive, since no starting structure put a second hole into the first one's distortion.", "At a charge of −1, it has 3 O at 2.02 Å, where Sr had 3 O at 2.55 Å and 3 Sb at 3.44 Å (of which 3 Sb are now 3.90 Å away), and lies 0.8 Å off the site. At a charge of 0 the defect has the localised hole. 52% of its orbital is on one Sb, with 28% in all on two more Sb and 7% on one Sr, up to 5.3 Å away. The first Sb's 7 bonds to Sr, of 3.34 to 3.41 Å, lengthen by between 0.05 and 0.09 Å.", "At a charge of 0 the defect can capture an electron from the conduction-band bottom, which frees 1.90 eV. The atoms then move, by 2.3 amu^½ Å in mass-weighted distance, and give 0.42 eV to phonons, so the emission peaks at 1.48 eV. Of that relaxation, 0.22 eV is the correction for the cell's size, mostly for the ions' polarisation beyond it. The motion and its forces are only those within the cell. By the forces that set off that motion, the phonons' mean energy is 36 meV, and so the Huang–Rhys factor is 12. That makes the band 0.29 eV wide at half its height in the cold, and 0.38 eV at 300 K. The two states' parabolas cross 1.3 eV up, which is the classical barrier to capture without light. Any error in HSE06's gap passes into these energies. Stiff modes rule the phonons' mean energy, so the Huang–Rhys factor is a lower bound. In our tests in GaN, this method's emission peaks were 0.15 to 0.9 eV too low.", "By this method a hole also traps itself in the perfect crystal, by 0.32 eV, so no more than the rest of its depth binds it to the defect.", "O₂ is taken as no richer than at 1000 K and 1 bar, and all else is at 0 K. With the Fermi level less than 0.96 eV below the conduction-band bottom its energy is below zero, so it would form until it had pushed the Fermi level back.", "Only the nearest neighbours are listed, so longer bonds may be left out. HSE06 often makes so wide a gap too narrow, by a few tenths of an eV or, in the widest, by over 2 eV, so levels may lie further from one edge or both than is given, and one just inside the true gap may be missed. The edges' error also passes into the formation energies of charged states, and of those with a shallow or localised carrier."]}, "run_times": {"this_property": ["Our DFT code, r²SCAN single point (16 atoms, 50 k-points): 6 s on 4 vCPUs (AMD EPYC 9R45).", "Our DFT code, HSE06 single point with band energies (16 atoms, 50 k-points, bands at 3 k-points): 56 s on 16 vCPUs (AMD EPYC).", "Our DFT code, r²SCAN single point with band energies (16 atoms, 108 k-points, bands at 4 k-points): 11 s on 4 vCPUs (Intel Xeon Platinum 8375C).", "Our DFT code, r²SCAN DFPT Γ-point phonons, permittivity and Born charges with their ground state (16 atoms, 50 k-points, further k-points of its own for the field's response): 5.2 min on 4 vCPUs (Intel Xeon Platinum 8175M).", "pydefect, finite-size charge corrections, 16 runs: 1 to 6 s each on 4 vCPUs (AMD EPYC), summing to 40 s.", "Its runs, timed or not, include those on the perfect crystal, and any on an element, but not those behind its hull of competing phases."]}}